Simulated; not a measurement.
{"formula": "KFeCr2O8", "space_group": "C2/m", "property": "magnetic ordering temperature, exchange couplings and magnons", "method": {"name": "r²SCAN+U (U = 2.5 eV on Fe and 1 eV on Cr) fit to collinear orders' energies, with a classical Monte Carlo", "program": "The DFT code and UppASD 6.0.2", "known_error": "On oxides and fluorides with a U it was mostly too low, and came within a quarter of the measured ordering temperature for 7 of 9 in our first test but only 1 of 11 in a second, where it gave 0.1 to 2 times the measured one, and it was far too high for a ferromagnetic iodide."}, "notes": ["The couplings are from the energies of collinear orders, with the relaxed crystal held. 10 runs were made, in cells of up to 24 atoms. The k-meshes have 24 to 36 points.", "The magnons are from linear spin-wave theory without anisotropy.", "The Curie–Weiss temperature is much rougher than an ordering temperature, and can have the wrong sign where couplings compete.", "A coupling's neighbours are the number of such pairs that an atom of its first site has, on average.", "With the same couplings, quantum spins S would have mean-field and Curie–Weiss temperatures (S + 1)/S times as large as these classical ones.", "With a U the couplings and magnons may still be too strong. Classical spins order too low, which can hide that in the temperature.", "The remaining notes are on the crystal's structure and ground state.", "In our tests on oxides, the gap in r²SCAN with a U missed measured ones by 0.5 eV on average, and was about as often too wide as too narrow.", "r²SCAN+U can choose the wrong magnetic order, or give one to a crystal that really has none."], "caution": "Some of these results are doubtful; see the notes after them.", "values": {"neel_temperature_K": 12, "mean_field_temperature_K": 25, "curie_weiss_temperature_K": -29, "model_keeps_the_order": true, "magnon_bandwidth_meV": 2.8, "fastest_magnon_speed_km_per_s": 1.9, "slowest_magnon_speed_km_per_s": 0.19, "mean_spins_with_what_they_induce_μB": {"Fe": 5.0}, "chief_couplings": [{"pair": "Fe–Fe", "distance_Å": 5.12, "neighbours": 4, "spins": "opposed", "J_meV": -1.76}, {"pair": "Fe–Fe", "distance_Å": 5.5, "neighbours": 2, "spins": "parallel", "J_meV": -0.25}, {"pair": "Fe–Fe", "distance_Å": 7.68, "neighbours": 2, "spins": "parallel", "J_meV": -0.01}, {"pair": "Fe–Fe", "distance_Å": 8.92, "neighbours": 4, "spins": "opposed", "J_meV": -0.01}]}, "structure": {"cell": {"a": 8.64, "b": 5.496, "c": 7.682, "beta": 94.9}, "sites": [["K", "2a", 0, 0, 0], ["Fe", "2c", 0, 0, 0.5], ["Cr", "4i", 0.3743, 0, 0.7074], ["O", "4i", 0.2284, 0, 0.5568], ["O", "4i", 0.3152, 0, 0.8986], ["O", "8j", 0.0191, 0.2513, 0.3156]], "relaxed_in": "r²SCAN+U (U = 2.5 eV on Fe and 1 eV on Cr)", "starting_structure": "a calculated one from the Materials Project"}, "ground_state": {"method": "r²SCAN+U", "program": "dft", "energy_above_hull_meV_per_atom": 0, "magnetic_order": "antiferromagnetic"}, "notes_on_the_results": {"notes": ["They are fitted to E = −Σ J e·e over pairs of unit vectors, so a positive J favours parallel spins. There are 4 couplings, out to 8.9 Å, which take in those of longer bonds. The fit has no separate term for one bond within that reach. The fit misses the energies by 0.00 meV per spin, where those energies span 7.1 meV per spin.", "All of one atom's couplings add up to: Fe +6.56 meV. In such a sum each counts as positive where it favours this order. In the model, parallel spins lie 7.1 meV per spin above this order, with the structure held.", "In the model this order is stable against every small turn, so no spiral, canting or other order lies lower.", "In one direction its order has next to no stiffness, since its layers or chains are hardly coupled or since couplings cancel, and a lone layer or chain of such spins never quite orders. So the Monte Carlo's figure is only an estimate: the temperature at which the order spreads across the finite sample that was simulated, or across one of its layers. Whether and where the real crystal orders would depend on its anisotropy and on quantum fluctuations, which are left out."]}, "run_times": {"this_property": ["r²SCAN+U single point, 6 runs (24 atoms, 24 k-points, spin-polarised): 20 to 30 s each on 4 vCPUs (AMD EPYC), summing to 2.3 min.", "r²SCAN+U single point, 4 runs (24 atoms, spin-polarised): from 11 s (32 k-points) to 16 s (36 k-points) on 16 vCPUs (AMD EPYC), summing to 52 s.", "UppASD, classical Heisenberg Monte Carlo temperature scan with the model's ground state and spin waves (2 spins and 12 couplings per cell, supercells of some thousands of spins): 23 s on 16 vCPUs (Intel Xeon).", "Together these used 29 vCPU-minutes."]}}